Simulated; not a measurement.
{"material": "amorphous SiO₂/largely crystalline HfO₂ with an oxide layer of 75% Mo and 25% Pb", "family": "dipole layers between amorphous silica and largely crystalline hafnia", "design": {"dopant": "Mo", "codopant": "Pb", "share": 25}, "added_cations_1e14_per_cm2": {"Mo": 5.44, "Pb": 1.81}, "method": "Learned potentials made this structure. NEP89 quenched the two films, and PET-MAD relaxed them, and then, with every mass set to 25 u, melted the middle of the stack at 5000 K, held it at 3200 K for 4.5 ps, cooled it to 1400 K in 9 ps and then to 100 K, and relaxed it. r²SCAN at 500 eV (PAW, Γ point, dipole correction) then relaxed it for up to 12 steps, towards 0.12 eV/Å. Atoms tagged 0 stayed where the potentials put them, and those tagged 2 moved as one body. The undoped stacks' and crystalline oxides' values were calculated beforehand in the DFT code, with the same PAW files. A threshold shift is the vacuum step of a blank, which is the same stack with a layer of HfO₂, less this stack's.", "check_against_measurements": "This method missed its check: for six elements, differences between mean shifts were 0.32 V off, where 0.25 was allowed and predicting no change gives 0.44. That supports a large change's direction, and not its size. The other quantities are unchecked. No measured shift was compared for Mo. No measured shift was compared for Pb.", "limits": "There is no silicon channel, gate metal or fixed charge, and the layer was put at the interface by hand. The potentials have no explicit long-range electrostatics. PET-MAD's energies favour large dipoles more than r²SCAN's do, so it probably exaggerates differences between layers. The slab's free faces can set its gap. The melt's height is fixed by an assumed volume for each oxide, which the added thickness mostly repeats.", "note": "This is one small glass. Its step scatters from glass to glass by 0.6 to 1.2 V, depending on the layer, so only the mean of many is a prediction. A state's shares are as the DFT code divides it among the atoms, and another division would give other shares.", "zero_of_the_shifts": "The blank only adds HfO₂ to HfO₂, which should shift nothing, yet its vacuum step lies 0.26 ± 0.05 V from that of the stack with no layer, for an unknown cause. So the zero of these shifts is unsure by about that much, and those from the blank were mostly more negative than the measured ones.", "threshold_shift_of_all_cells_V": {"mean": -0.467, "standard_error": 0.072, "cells": 124, "mean_from_the_stack_with_no_layer": -0.209}, "r2SCAN": {"vacuum_step_hafnia_less_silica_eV": -1.387, "slab_gap_eV": 3.17, "highest_filled_state_shares": {"O": 0.95, "Si": 0.0, "Hf": 0.05, "Pb": 0.0, "Mo": 0.0}, "lowest_empty_state_shares": {"O": 0.4, "Si": 0.0, "Hf": 0.01, "Pb": 0.0, "Mo": 0.58}, "threshold_shift_V": -0.536, "largest_force_left_eV_per_angstrom": 0.117, "dopants": {"Mo": {"effective_coordination_number": 3.81, "oxygen_bond_angstrom": 1.776, "share_of_its_oxygens_on_Si": 0.09, "share_of_its_oxygens_on_Hf": 0.36}, "Pb": {"effective_coordination_number": 3.42, "oxygen_bond_angstrom": 2.369, "share_of_its_oxygens_on_Si": 0.29, "share_of_its_oxygens_on_Hf": 0.29}}, "Si_O_Si_bridges": 46, "oxygens_on_one_Si": 4, "O_O_bonds": 0}, "structure_from_the_learned_potentials": {"cell_angstrom": [10.5, 10.5, 30.0], "elements": "O O O O O Si O Si O O O O Si O Si O Si O Si O O O O Si O Si Si Si O Si O O O Si O Si Si O Si Si O O Si O O Si O Si O O O O O O O Si Si O O O O Si O O O O O O Si O O Si O O O O Hf O Hf Hf Hf Hf O O O O O O O Hf O O O O O O Hf O Hf Hf O O O O O O Hf O O O O Hf O Hf O O O Hf O Hf O O O O Hf O O O O O Hf Hf Hf O O Hf Hf O O Hf O Hf Hf Hf Pb Mo O Mo O Pb Mo Mo O O O O Mo O Mo O O O O O O O O O O O O O", "tags": "1110100010101001100111111110100100011111110100100011001110100000010000101121112222212122212111212212111121221121212122222211221222121111121121121111111111111111111111111111", "positions_angstrom": [[3.966, 1.992, 9.86], [2.64, 7.716, 9.685], [5.682, 5.838, 11.3], [7.817, 4.798, 7.787], [0.12, 4.167, 11.906], [1.522, 1.25, 6.036], [5.402, 3.393, 7.53], [4.64, 0.647, 6.167], [6.08, 9.907, 12.909], [2.52, 8.545, 5.216], [4.043, 4.739, 9.55], [1.077, 5.396, 6.517], [4.347, 0.559, 9.195], [9.558, 6.74, 7.748], [8.636, 4.002, 6.631], [9.468, 0.998, 9.102], [2.878, 7.71, 11.291], [3.071, 0.876, 5.922], [10.462, 2.067, 8.389], [4.105, 8.643, 11.808], [1.612, 8.403, 11.973], [7.614, 6.672, 9.721], [4.196, 0.952, 12.227], [9.708, 5.377, 11.352], [10.241, 1.504, 11.592], [0.002, 8.48, 11.909], [4.909, 10.04, 11.779], [1.106, 8.886, 5.933], [8.165, 5.247, 11.88], [4.436, 5.568, 5.535], [0.708, 10.421, 5.473], [0.682, 2.897, 9.593], [4.964, 9.688, 5.534], [10.241, 6.297, 6.329], [1.336, 2.779, 5.43], [6.755, 8.543, 13.584], [4.289, 5.098, 11.102], [10.068, 9.198, 13.284], [3.648, 2.27, 11.439], [9.309, 0.501, 10.666], [3.158, 6.14, 11.642], [9.668, 5.142, 9.746], [2.011, 4.146, 6.063], [9.912, 9.463, 10.752], [1.316, 8.785, 7.56], [4.153, 4.334, 8.015], [2.111, 2.494, 11.777], [5.995, 3.208, 6.006], [0.04, 7.7, 5.551], [4.352, 5.691, 7.156], [10.106, 6.91, 11.704], [7.081, 3.141, 15.779], [7.597, 3.036, 5.9], [9.241, 5.176, 5.661], [2.956, 10.23, 9.101], [0.643, 2.782, 11.205], [7.169, 6.405, 11.285], [9.753, 3.099, 7.372], [7.22, 7.686, 12.275], [5.626, 4.54, 5.141], [3.855, 8.33, 7.455], [4.02, 8.399, 5.825], [4.667, 7.1, 5.089], [5.421, 1.825, 5.402], [1.115, 1.322, 7.581], [5.328, 10.273, 10.227], [2.792, 3.655, 7.416], [5.012, 0.698, 7.751], [2.661, 8.774, 8.477], [3.067, 4.83, 5.021], [4.375, 3.662, 11.876], [8.626, 5.834, 8.716], [5.919, 8.24, 20.832], [8.691, 0.976, 14.286], [2.283, 1.998, 24.978], [0.797, 8.608, 15.546], [4.066, 9.325, 20.863], [3.995, 2.69, 19.378], [7.533, 8.395, 24.551], [2.281, 5.809, 23.456], [0.532, 8.396, 24.554], [0.533, 3.145, 24.553], [7.533, 6.922, 23.163], [9.305, 5.514, 21.272], [0.532, 9.647, 22.969], [0.657, 2.686, 19.168], [0.533, 1.674, 23.163], [5.784, 7.25, 24.977], [0.533, 4.397, 22.97], [5.605, 6.705, 19.478], [9.28, 9.689, 24.924], [7.861, 8.935, 14.65], [2.218, 5.493, 21.303], [3.987, 5.432, 19.406], [9.282, 1.998, 24.977], [5.576, 1.305, 17.531], [4.033, 8.395, 24.554], [7.532, 1.672, 23.163], [5.711, 1.547, 19.624], [5.782, 5.809, 23.455], [2.046, 6.676, 17.552], [7.026, 3.207, 18.86], [5.741, 5.544, 21.275], [9.352, 0.267, 21.304], [2.282, 7.248, 24.979], [7.496, 5.764, 19.398], [5.782, 0.56, 23.452], [9.282, 7.248, 24.978], [7.573, 0.522, 19.46], [2.331, 8.234, 21.21], [4.03, 4.395, 22.972], [0.574, 9.333, 20.901], [7.532, 9.646, 22.967], [2.299, 6.792, 19.682], [4.03, 9.645, 22.97], [2.727, 1.238, 17.415], [2.28, 9.69, 24.927], [2.282, 0.56, 23.454], [0.533, 6.923, 23.164], [9.282, 0.56, 23.452], [5.782, 1.999, 24.978], [5.782, 4.441, 24.929], [9.152, 4.465, 17.196], [9.155, 3.009, 20.71], [7.532, 3.144, 24.554], [4.033, 1.673, 23.164], [0.503, 5.36, 19.266], [4.032, 6.921, 23.167], [7.53, 4.396, 22.97], [2.279, 4.44, 24.93], [7.476, 4.279, 20.812], [9.283, 5.809, 23.454], [7.54, 9.493, 20.812], [9.015, 1.768, 17.491], [6.109, 9.288, 16.734], [2.348, 1.47, 19.618], [4.005, 4.077, 20.883], [9.282, 4.438, 24.926], [2.32, 0.26, 21.292], [9.485, 1.376, 19.524], [5.783, 9.69, 24.926], [0.508, 4.089, 20.835], [9.323, 6.819, 19.544], [4.032, 3.144, 24.554], [7.112, 1.81, 12.933], [7.954, 3.185, 17.238], [3.951, 7.954, 19.336], [4.528, 7.573, 15.958], [0.601, 0.166, 19.36], [0.96, 4.042, 17.24], [0.682, 7.132, 16.447], [4.189, 0.422, 16.808], [3.602, 9.039, 16.538], [7.548, 6.983, 16.255], [5.234, 6.698, 17.335], [9.708, 7.214, 17.473], [7.706, 8.542, 16.878], [3.358, 6.559, 15.296], [9.782, 10.211, 14.833], [5.527, 7.795, 14.393], [9.162, 8.253, 20.982], [7.837, 0.69, 11.216], [2.228, 2.961, 21.106], [5.855, 3.008, 21.084], [4.324, 0.858, 15.191], [7.715, 8.294, 18.798], [0.596, 7.905, 19.485], [0.619, 0.683, 15.15], [9.128, 9.748, 16.585], [5.767, 0.258, 21.31], [4.082, 0.154, 19.351], [0.453, 5.773, 15.399]]}, "structure_after_r2SCAN": {"cell_angstrom": [10.5, 10.5, 30.0], "elements": "O O O O O Si O Si O O O O Si O Si O Si O Si O O O O Si O Si Si Si O Si O O O Si O Si Si O Si Si O O Si O O Si O Si O O O O O O O Si Si O O O O Si O O O O O O Si O O Si O O O O Hf O Hf Hf Hf Hf O O O O O O O Hf O O O O O O Hf O Hf Hf O O O O O O Hf O O O O Hf O Hf O O O Hf O Hf O O O O Hf O O O O O Hf Hf Hf O O Hf Hf O O Hf O Hf Hf Hf Pb Mo O Mo O Pb Mo Mo O O O O Mo O Mo O O O O O O O O O O O O O", "tags": "1110100010101001100111111110100100011111110100100011001110100000010000101121112222212122212111212212111121221121212122222211221222121111121121121111111111111111111111111111", "positions_angstrom": [[3.969, 1.969, 9.881], [2.593, 7.712, 9.688], [5.758, 5.624, 11.295], [7.817, 4.798, 7.787], [0.211, 4.141, 11.87], [1.522, 1.25, 6.036], [5.402, 3.393, 7.53], [4.64, 0.647, 6.167], [6.08, 9.799, 12.934], [2.52, 8.545, 5.216], [4.037, 4.7, 9.556], [1.077, 5.396, 6.517], [4.37, 0.549, 9.203], [9.558, 6.74, 7.748], [8.636, 4.002, 6.631], [9.472, 0.982, 9.086], [2.924, 7.671, 11.279], [3.071, 0.876, 5.922], [10.462, 2.067, 8.389], [4.172, 8.602, 11.713], [1.702, 8.322, 12.083], [7.62, 6.641, 9.718], [4.239, 0.897, 12.239], [9.779, 5.32, 11.285], [10.106, 1.528, 11.583], [0.113, 8.397, 11.823], [4.956, 10.004, 11.764], [1.106, 8.886, 5.933], [8.261, 5.21, 11.872], [4.436, 5.568, 5.535], [0.708, 10.421, 5.473], [0.71, 2.85, 9.601], [4.964, 9.688, 5.534], [10.241, 6.297, 6.329], [1.336, 2.779, 5.43], [6.653, 8.352, 13.514], [4.3, 5.019, 11.112], [9.922, 8.998, 13.142], [3.63, 2.189, 11.463], [9.394, 0.369, 10.609], [3.225, 6.115, 11.633], [9.658, 5.054, 9.692], [2.011, 4.146, 6.063], [10.232, 9.447, 10.638], [1.316, 8.785, 7.56], [4.153, 4.334, 8.015], [2.07, 2.277, 11.791], [5.995, 3.208, 6.006], [0.04, 7.7, 5.551], [4.352, 5.691, 7.156], [10.221, 6.852, 11.524], [6.787, 2.386, 15.564], [7.597, 3.036, 5.9], [9.241, 5.176, 5.661], [2.981, 10.214, 9.12], [0.643, 2.714, 11.205], [7.197, 6.294, 11.264], [9.753, 3.099, 7.372], [7.189, 7.606, 12.184], [5.626, 4.54, 5.141], [3.855, 8.33, 7.455], [4.02, 8.399, 5.825], [4.667, 7.1, 5.089], [5.421, 1.825, 5.402], [1.115, 1.322, 7.581], [5.387, 10.292, 10.221], [2.792, 3.655, 7.416], [5.012, 0.698, 7.751], [2.661, 8.774, 8.477], [3.067, 4.83, 5.021], [4.271, 3.608, 11.917], [8.626, 5.834, 8.716], [5.745, 7.417, 20.551], [8.785, 0.61, 14.445], [2.091, 1.144, 24.732], [0.521, 7.748, 15.168], [3.875, 8.501, 20.606], [3.806, 1.874, 19.194], [7.341, 7.542, 24.305], [2.089, 4.956, 23.21], [0.34, 7.543, 24.308], [0.341, 2.291, 24.307], [7.341, 6.069, 22.917], [9.129, 4.683, 21.018], [0.34, 8.793, 22.723], [0.447, 1.87, 18.959], [0.341, 0.82, 22.918], [5.592, 6.397, 24.731], [0.341, 3.543, 22.725], [5.402, 5.883, 19.216], [9.088, 8.836, 24.679], [7.761, 8.605, 14.625], [2.024, 4.666, 21.039], [3.798, 4.611, 19.131], [9.089, 1.144, 24.731], [5.353, 0.606, 17.307], [3.841, 7.542, 24.309], [7.339, 0.819, 22.917], [5.514, 0.735, 19.415], [5.59, 4.955, 23.209], [1.884, 5.991, 17.265], [6.768, 2.452, 18.635], [5.532, 4.716, 21.025], [9.154, -0.563, 21.056], [2.09, 6.395, 24.734], [7.304, 4.973, 19.164], [5.589, -0.294, 23.207], [9.09, 6.395, 24.733], [7.371, -0.287, 19.216], [2.141, 7.398, 20.947], [3.838, 3.541, 22.726], [0.382, 8.498, 20.657], [7.34, 8.792, 22.722], [2.106, 5.974, 19.404], [3.838, 8.792, 22.724], [2.479, 0.577, 17.254], [2.088, 8.837, 24.682], [2.09, -0.294, 23.208], [0.341, 6.07, 22.918], [9.09, -0.293, 23.206], [5.59, 1.146, 24.732], [5.59, 3.587, 24.684], [8.854, 3.708, 16.951], [8.934, 2.188, 20.458], [7.34, 2.291, 24.308], [3.84, 0.819, 22.919], [0.328, 4.532, 18.983], [3.84, 6.068, 22.921], [7.338, 3.542, 22.724], [2.087, 3.586, 24.684], [7.275, 3.469, 20.575], [9.09, 4.956, 23.209], [7.367, 8.658, 20.562], [8.785, 1.034, 17.286], [6.012, 8.598, 16.64], [2.141, 0.67, 19.418], [3.81, 3.272, 20.642], [9.09, 3.585, 24.681], [2.143, -0.583, 21.056], [9.284, 0.555, 19.29], [5.591, 8.837, 24.681], [0.31, 3.28, 20.58], [9.143, 6.001, 19.295], [3.84, 2.291, 24.309], [7.414, 1.544, 12.909], [7.679, 2.416, 17.019], [3.761, 7.135, 19.09], [4.478, 6.991, 15.743], [0.409, -0.646, 19.138], [0.66, 3.117, 16.934], [0.502, 6.314, 16.151], [3.93, -0.248, 16.637], [3.456, 8.355, 16.399], [7.45, 6.404, 15.87], [5.16, 6.024, 17.079], [9.556, 6.365, 17.208], [7.615, 7.872, 16.684], [3.373, 5.97, 14.997], [9.735, 9.684, 14.866], [5.409, 7.519, 14.195], [8.983, 7.413, 20.771], [7.941, 0.254, 11.217], [2.022, 2.141, 20.888], [5.676, 2.178, 20.873], [4.01, 0.171, 15.016], [7.637, 7.514, 18.579], [0.398, 7.085, 19.242], [0.676, -0.053, 15.282], [9.129, 9.018, 16.567], [5.566, -0.583, 21.065], [3.885, -0.656, 19.086], [0.343, 4.884, 15.176]]}, "run_times": ["melt and quench of 2 cells with the learned potential PET-MAD, 64 runs (172 atoms): 2,298 to 9,386 s each on 4 vCPUs (AMD EPYC, Intel Xeon).", "r²SCAN relaxation, 128 runs (172 atoms): 112 to 1,208 s each on 16 vCPUs (AMD EPYC, Intel Xeon).", "HSE06 single point, 4 runs (172 atoms): 526 to 946 s each on 16 vCPUs (AMD EPYC, Intel Xeon)."]}